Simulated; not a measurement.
{"formula": "Ca3AgAu2", "space_group": "P4/mmm", "property": "Bader charges", "method": {"name": "r²SCAN, with Bader's analysis of the density", "program": "our DFT code", "known_error": "In our tests on over 100 crystals, our DFT code's and VASP's mean charges of an element differed by 0.01 e in the median, and by about 0.3 e at most, in perchlorates, where our DFT code's match a calculation with all the electrons."}, "notes": ["A Bader charge is not an oxidation state: in a salt it's usually smaller, and in an alloy it also counts how the atoms share the space.", "Our own script averages the atoms' charges, and gives any maximum of the density on a bond between two like atoms of a non-metal or metalloid to those atoms.", "Electrons between the atoms, as in an electride, count as an atom's unless the density has a maximum there.", "The values leave out spin–orbit coupling."], "structure": {"cell": {"a": 3.633, "c": 10.888}, "sites": [["Ca", "1a", 0, 0, 0], ["Ca", "2g", 0, 0, 0.3251], ["Ag", "1d", 0.5, 0.5, 0.5], ["Au", "2h", 0.5, 0.5, 0.1661]], "relaxed_in": "r²SCAN", "starting_structure": "a calculated one from the Alexandria database"}, "values": {"mean_charges_e": {"Ca": 1.37, "Ag": -1.18, "Au": -1.46}, "mean_basin_volumes_Å3": {"Ca": 14.2, "Ag": 33.4, "Au": 33.9}}, "ground_state": {"method": "r²SCAN", "program": "our DFT code", "energy_above_hull_meV_per_atom": 35, "magnetic_order": "none"}, "run_times": {"this_property": ["Our DFT code, r²SCAN single point with Bader charges (6 atoms, 588 k-points): 20 s on 4 vCPUs (Intel Xeon)."]}}